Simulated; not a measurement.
{"formula": "In2SeS", "space_group": "R3m", "property": "band gap", "method": {"name": "HSE06, without phonons or spin–orbit coupling, but for the values that name the coupling", "program": "dft"}, "notes": ["HSE06's band edges were sought on its k-mesh, at points where the ground state's bands lie at or near their edges, and where its own levels pointed to a narrower gap. So a place that symmetry doesn't fix is usually taken from those bands, and is only rough.", "The change that spin–orbit coupling makes to the gap is from HSE06 made self-consistent with it.", "In our tests on 16 gaps under 4 eV, HSE06 with the coupling was 0.2 eV narrower than measured on average, and it can be 1 eV narrower in an ionic crystal.", "Coordinates of k are in the reciprocal axes of the conventional cell."], "values": {"band_gap_eV": 0.62, "gap_type": "indirect", "valence_top_at": "near k = (0.06, 0.02, 1.5)", "conduction_bottom_at": "near k = (0.3, 0.31, 1.48)", "least_direct_gap_eV": 1.19, "least_direct_gap_at": "zone-boundary point k = (0, 0, 1.5)", "band_gap_with_spin_orbit_eV": 0.5, "least_direct_gap_with_spin_orbit_eV": 1.17}, "structure": {"cell": {"a": 3.886, "c": 22.753}, "sites": [["In", "3a", 0, 0, 0], ["In", "3a", 0, 0, 0.1685], ["Se", "3a", 0, 0, 0.5751], ["S", "3a", 0, 0, 0.7754]], "relaxed_in": "r²SCAN+rVV10", "starting_structure": "a calculated one from the Alexandria database"}, "ground_state": {"method": "r²SCAN+rVV10", "program": "dft", "energy_above_hull_meV_per_atom": 105, "band_gap_eV": 0.36, "magnetic_order": "none"}, "notes_on_the_results": {"on_the_method": {"known_error": "In our tests on 27 semiconductors to which it gave under 1 eV, HSE06 missed the measured gap by 0.2 eV on average."}}, "run_times": {"this_property": ["HSE06 single point with band energies (4 atoms, 196 k-points, bands at 5 k-points): 80 s on 16 vCPUs (Intel Xeon).", "r²SCAN+SOC single point with band energies (4 atoms, 196 k-points, with a search for the band edges): 33 s on 16 vCPUs (Intel Xeon).", "HSE06+SOC single point with band energies (4 atoms, 196 k-points, bands at 3 k-points): 4.0 min on 16 vCPUs (AMD EPYC).", "r²SCAN single point, 2 runs (4 atoms): 2 s (100 k-points) and 4 s (400 k-points) on 4 vCPUs (Intel Xeon).", "r²SCAN single point with band energies, 3 runs (4 atoms, 256 k-points): from 6 s (bands at 38 k-points) to 10 s (bands at 151 k-points) on 4 vCPUs (Intel Xeon), summing to 23 s.", "Together these used 96 vCPU-minutes."]}}